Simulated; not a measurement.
{"formula": "LaRh3", "space_group": "R-3m", "property": "Raman spectrum", "method": {"name": "harmonic modes at Γ, from force constants by perturbation theory in r²SCAN", "program": "The DFT code, with our own scripts for the modes and their symmetries", "known_error": "In our tests on 8 metals, half of 23 measured Raman lines were met within 2.1%, but three were 13 to 15% off."}, "notes": ["The lines' areas aren't calculated.", "The k-points can move a metal's low modes far: in our tests a denser mesh raised one by half in one metal, and made a large imaginary one real in another."], "caution": "Some of these results are doubtful; see the notes after them.", "values": {"lines_allowed_by_symmetry": 9, "strongest_line_cm-1": null, "strongest_line_percent_of_area": null, "strongest_line_efficiency_1e-9_per_cm_per_sr": null, "total_efficiency_1e-9_per_cm_per_sr": null, "lines": [{"frequency_cm-1": 42, "symmetry": "Eg", "kinetic_energy_and_motion": "Rh 99%"}, {"frequency_cm-1": 69, "symmetry": "Eg", "kinetic_energy_and_motion": "Rh 84%, La 16%"}, {"frequency_cm-1": 108, "symmetry": "A1g", "kinetic_energy_and_motion": "La 98%"}, {"frequency_cm-1": 123, "symmetry": "Eg", "kinetic_energy_and_motion": "La 78%, Rh 22%"}, {"frequency_cm-1": 154, "symmetry": "A1g", "kinetic_energy_and_motion": "Rh 99%"}, {"frequency_cm-1": 161, "symmetry": "Eg", "kinetic_energy_and_motion": "Rh 98%"}, {"frequency_cm-1": 169, "symmetry": "A1g", "kinetic_energy_and_motion": "Rh 99%"}, {"frequency_cm-1": 178, "symmetry": "Eg", "kinetic_energy_and_motion": "Rh 97%"}, {"frequency_cm-1": 259, "symmetry": "A1g", "kinetic_energy_and_motion": "Rh 100%"}], "optical_modes_by_where_symmetry_allows_them": {"Raman": "4A1g + 5Eg", "infrared": "5A2u + 6Eu", "neither Raman nor infrared": "A1u + A2g"}}, "structure": {"cell": {"a": 5.318, "c": 26.576}, "sites": [["La", "3a", 0, 0, 0], ["La", "6c", 0, 0, 0.1382], ["Rh", "3b", 0, 0, 0.5], ["Rh", "6c", 0, 0, 0.3324], ["Rh", "18h", 0.1674, 0.8326, 0.2525]], "relaxed_in": "r²SCAN", "starting_structure": "a measured one from the Crystallography Open Database"}, "ground_state": {"method": "r²SCAN", "program": "dft", "energy_above_hull_meV_per_atom": 0, "magnetic_order": "none"}, "notes_on_the_results": {"notes": ["In r²SCAN the crystal has no gap, so any laser would be in resonance.", "A separate calculation of its harmonic spectrum, by frozen waves, found no imaginary mode at its own wavevectors."]}, "run_times": {"this_property": ["r²SCAN DFPT Γ-point phonons with their ground state (12 atoms, 500 k-points): 42 min on 16 vCPUs (AMD EPYC)."]}}